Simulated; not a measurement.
{"formula": "Mg3Zn5", "space_group": "Cmmm", "property": "Bader charges", "method": {"name": "r²SCAN, with Bader's analysis of the density", "program": "our DFT code", "known_error": "In our tests on over 100 crystals, our DFT code's and VASP's mean charges of an element differed by 0.01 e in the median, and by about 0.3 e at most, in perchlorates, where our DFT code's match a calculation with all the electrons."}, "notes": ["Sites are numbered by element in the order of the structure's list, and are given only where an element's atoms differ by 0.05 e or more.", "A Bader charge is not an oxidation state: in a salt it's usually smaller, and in an alloy it also counts how the atoms share the space.", "Our own script averages the atoms' charges, and gives any maximum of the density on a bond between two like atoms of a non-metal or metalloid to those atoms.", "Electrons between the atoms, as in an electride, count as an atom's unless the density has a maximum there."], "structure": {"cell": {"a": 7.585, "b": 8.401, "c": 4.159}, "sites": [["Mg", "2a", 0, 0, 0], ["Mg", "4j", 0, 0.2581, 0.5], ["Zn", "2b", 0.5, 0, 0], ["Zn", "4e", 0.25, 0.25, 0], ["Zn", "4h", 0.252, 0, 0.5]], "relaxed_in": "r²SCAN", "starting_structure": "a calculated one from the Alexandria database"}, "values": {"mean_charges_e": {"Mg": 1.54, "Zn": -0.92}, "charges_of_unlike_sites_e": {"Zn1": -0.41, "Zn2": -1.08, "Zn3": -1.01}, "mean_basin_volumes_Å3": {"Mg": 6.3, "Zn": 22.7}}, "ground_state": {"method": "r²SCAN", "program": "our DFT code", "energy_above_hull_meV_per_atom": 132, "magnetic_order": "none"}, "run_times": {"this_property": ["Our DFT code, r²SCAN single point with Bader charges (8 atoms, 686 k-points): 43 s on 4 vCPUs (Intel Xeon)."]}}